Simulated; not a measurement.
{"formula": "Rb2CoSe2", "space_group": "Ibam", "property": "orbital make-up of the electronic states", "method": {"name": "r²SCAN+rVV10, with Löwdin's projections of the states", "program": "our DFT code", "known_error": "In our tests on 61 crystals, our DFT code and VASP agreed within 0.05 eV on a centre and 1 point on a share nine times in ten, but another choice of orbitals often changes a share by 10 to 60% of itself, and typically moves a centre by 0.1 eV, or by 0.3 for an early metal's d and 0.7 for a metal's p."}, "notes": ["Our DFT code projects the states on free atoms' orbitals, made orthogonal by Löwdin's method, and our own script averages over energy, so counts and shares are approximate.", "A shell's centre is the mean energy of the middle 80% of its filled states, over all its element's atoms, and its marks are the means around their 10% and 90% points. Its count includes its share of the bonds, so a formally empty shell has one too.", "Energies are from the valence-band top, and states are counted down to −12 eV, or −17 for Rb 4p and Se 4p. A shell may have gaps between its marks, so its centre is a mean and needn't be a level. Weight in a distant band can pull a mark far out, and the centre too.", "The shares of the highest filled and the lowest empty state are means over any states that are degenerate with them. Those within 0.3 eV can differ, since a flatter band nearby can outweigh that state.", "The rest of the states lies in shells that aren't named, such as most elements' outer s, or in no orbital, as between the atoms. Most metals' empty p shells aren't projected on, so their neighbours' counts and shares take in part of that weight.", "These states are calculated without spin–orbit coupling, which would split Rb 4p and Se 4p.", "The remaining notes are on the crystal's structure and ground state.", "Without a U, the gap in r²SCAN+rVV10 of a compound with moments on an open d shell can be several times too narrow.", "r²SCAN+rVV10 can choose the wrong magnetic order, or give one to a crystal that really has none."], "values": {"filled_shells": {"Rb 4p": {"electrons_per_atom": 6.0, "centre_eV": -11.3, "lower_mark_eV": -11.7, "upper_mark_eV": -11.1}, "Co 3d": {"electrons_per_atom": 7.5, "centre_eV": -2.19, "lower_mark_eV": -3.8, "upper_mark_eV": -0.2}, "Se 4p": {"electrons_per_atom": 5.2, "centre_eV": -2.06, "lower_mark_eV": -3.8, "upper_mark_eV": -0.5}}, "shares_within_0.3_eV_of_the_valence_band_top_percent": {"Co 3d": 66, "Se 4p": 31, "the rest": 3}, "shares_within_0.3_eV_of_the_conduction_band_bottom_percent": {"Co 3d": 73, "Se 4p": 16, "the rest": 11}, "shares_of_the_highest_filled_state_percent": {"Co 3d": 65, "Se 4p": 33, "the rest": 2}, "shares_of_the_lowest_empty_state_percent": {"Co 3d": 82, "Se 4p": 10, "the rest": 8}}, "structure": {"cell": {"a": 7.102, "b": 13.575, "c": 6.419}, "sites": [["Rb", "8j", 0.166, 0.3538, 0], ["Co", "4a", 0, 0, 0.25], ["Se", "8j", 0.1782, 0.099, 0]], "relaxed_in": "r²SCAN+rVV10", "starting_structure": "a calculated one from the Materials Project"}, "ground_state": {"method": "r²SCAN+rVV10", "program": "our DFT code", "energy_above_hull_meV_per_atom": 0, "magnetic_order": "antiferromagnetic"}, "notes_on_the_results": {"notes": ["The highest energy at which Rb 4p holds most of the states is −10.93 eV, and the next band begins 6.70 eV above that."]}, "run_times": {"this_property": ["Our DFT code, r²SCAN+rVV10 single point with density of states (10 atoms, 5×5×5 k-mesh, 10×10×10 k-mesh for the density of states, spin-polarised): 2.1 min on 16 vCPUs (AMD EPYC)."]}}